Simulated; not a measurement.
{"formula": "TiGeSe4", "space_group": "Cmc2_1", "property": "piezoelectric response", "method": {"name": "r²SCAN+rVV10, from the Berry phases and stresses of strained cells, the Born charges and the vibrations at Γ, at 0 K, with the response to a field in r²SCAN", "program": "dft", "known_error": "In our tests of r²SCAN on three crystals like wurtzite, d₃₃ was 2 to 20% from the measured one, and a soft crystal's coefficients, or those whose electrons' and atoms' parts largely cancel, can be much further off."}, "notes": ["The coefficients are the independent ones of one domain, in Voigt's notation, with x along a and y in the plane of a and b. e is for a held strain, and d for a free crystal. Both change sign in the inverted crystal."], "caution": "Some of these results are doubtful; see the notes after them.", "structure": {"cell": {"a": 3.61, "b": 14.987, "c": 10.16}, "sites": [["Ti", "4a", 0, 0.1541, 0], ["Ge", "4a", 0, 0.2756, 0.1943], ["Se", "4a", 0, 0.1175, 0.7303], ["Se", "4a", 0, 0.2277, 0.4255], ["Se", "4a", 0, 0.3993, 0.6758], ["Se", "4a", 0, 0.4727, 0.4744]], "relaxed_in": "r²SCAN+rVV10", "starting_structure": "a calculated one from the Alexandria database"}, "values": {"largest_longitudinal_e_C_per_m2": 0.16, "largest_longitudinal_d_pC_per_N": 4.2, "largest_shear_d_pC_per_N": 7.9, "size_of_hydrostatic_d_pC_per_N": 2.8, "largest_longitudinal_g_mV_m_per_N": 45.8, "largest_thickness_coupling_k2_percent": 0.7, "largest_shear_thickness_coupling_k2_percent": 1.5, "largest_clamped_film_e31f_C_per_m2": 0.15, "largest_harvesting_figure_GPa": 0.26, "e_C_per_m2": {"e15": 0.12, "e24": 0.14, "e31": 0.0, "e32": 0.09, "e33": 0.08}, "d_pC_per_N": {"d15": 4.0, "d24": 7.9, "d31": -0.4, "d32": 2.7, "d33": 0.5}, "elastic_constants_GPa": {"C11": 126, "C12": 15.5, "C13": 16.6, "C22": 32.2, "C23": 16.2, "C33": 85.9, "C44": 17.5, "C55": 29.1, "C66": 15.6}}, "ground_state": {"method": "r²SCAN+rVV10", "program": "dft", "energy_above_hull_meV_per_atom": 49, "magnetic_order": "none"}, "notes_on_the_results": {"notes": ["The longitudinal e is largest in size along (x, y, z) = (0.00, 0.75, 0.66), at +0.16 C/m². Of that, −0.05 comes from the electrons with the atoms held, and +0.21 from the atoms' shifts, to which the vibration at 228 cm⁻¹ (55% Se and 44% Ge, by kinetic energy) gives +0.13.", "A plate's most nearly longitudinal thickness vibration has a coupling k² of up to 0.7%, with the plate's normal along (x, y, z) = (0.00, 0.91, 0.41). Along it, the static permittivity with the cell held is 9.3, and the stiffness against stretching is 39 GPa. A shear thickness vibration's k² is up to 1.5%, with the normal along b. Its motion is along (x, y, z) = (0.00, 0.00, 1.00), with an e of 0.14 C/m² in size and a stiffness at zero field of 17.5 GPa. The static permittivity along that normal is 8.1.", "In a film that its substrate holds in the plane, the transverse coefficient e₃₁,f, which is the charge on its faces for a stretch in the plane, is up to 0.15 C/m² in size, with the film's normal along (x, y, z) = (0.00, 0.91, 0.41). With that normal, e₃₁,f is −0.15 C/m² for a stretch along (x, y, z) = (0.00, −0.41, 0.91), against −0.05 for one across that. Of the −0.15, −0.22 comes from the electrons with the atoms held, and +0.07 from the atoms' shifts, to which the vibration at 228 cm⁻¹ (55% Se and 44% Ge, by kinetic energy) gives +0.10. The harvesting figure e₃₁,f²/ε is up to 0.26 GPa, with the normal along (x, y, z) = (0.00, 0.92, 0.39), where the film's relative permittivity is 9.2.", "In size, the largest longitudinal d is 4.2 pC/N, along (x, y, z) = (0.00, 0.81, 0.59). The largest voltage coefficient g of a plate with electrodes on its faces, which is d over the free crystal's permittivity, both along its normal, is 45.8 mV m/N, along (x, y, z) = (0.00, 0.86, 0.50). The largest shear coefficient of any cut is 7.9 pC/N in size, with the field along b, and the shear in a plane that contains the field. The hydrostatic coefficient, which is the polarisation that an equal pressure on all sides gives, is 2.8 pC/N in size. For a field along the polar axis, in whichever sense gives the larger result, the least of the three principal strain coefficients is −0.4 pC/N. That is no further from zero than its error of 0.8 pC/N, so its sign isn't settled.", "The remaining notes are on the crystal's structure and ground state.", "In r²SCAN+rVV10, a gap as narrow as this crystal's is often half the real one, or less."]}, "run_times": {"this_property": ["r²SCAN+rVV10 finite-difference Γ-point phonons with their ground state (12 atoms, 144 k-points): 6.0 min on 16 vCPUs (Intel Xeon).", "r²SCAN DFPT permittivity and Born charges with their ground state (12 atoms, 144 k-points, further k-points of its own for the field's response): 2.3 min on 16 vCPUs (Intel Xeon).", "r²SCAN+rVV10 single point with Berry-phase polarisation, 7 runs (12 atoms, 845 k-points): 59 s to 2.5 min each on 16 vCPUs (Intel Xeon), summing to 13 min.", "Together these used 5.6 vCPU-hours."]}}